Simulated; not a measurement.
{"material": "amorphous La₀.₈Al₀.₂O₁.₅ on InGaAs₂", "family": "amorphous insulators on silicon, germanium and other cubic channels", "design": {"channel": "InGaAs2", "host": "La", "guest": "Al", "share": 0.2, "nitrogen": 0}, "what": "one periodic stack of amorphous La₀.₈Al₀.₂O₁.₅ and InGaAs₂(001), with two interfaces", "formula": "Al11Ga24In24La43As40O93", "method": "A stack is periodic, with two abrupt interfaces on InGaAs₂(001), and has no native oxide, interlayer, hydrogen or fixed charge. Both of the channel's faces end in Ga and In. The insulator has just enough extra anions to take the electrons of the faces' cut bonds. The channel is an unstrained, ordered cell of eight atoms, and not a random alloy. The insulator was melted and quenched between the faces by the learned potential PET-MAD, with every mass set to 25 u, under restraints that keep the channel whole, its back bonds free of anions, the anions apart and the film unpolarised. Then r²SCAN relaxed it for up to about eight steps at one k-point, with the channel's inner planes held, and lined up the two sides by the potentials at their atoms. The insulator's edges are medians over 6 cells of the glass alone, which PET-MAD quenched and r²SCAN relaxed. They are from PBE0 with 1/ε∞ of exact exchange, in one snapshot of PET-MAD's zero-point and 300 K vibrations. The channel's edges are HSE06's at r²SCAN's lattice, with the valence edge raised as spin–orbit coupling raises r²SCAN's. The code is our DFT code, but for the channel's lattice and spin–orbit shift and the glass's ε∞, which are VASP's.", "check_against_measurements": {"summary": "This method failed its check, against internal photoemission from one group on 12 channels and photoemission from seven groups on silicon. Between channels, a change in the insulator's conduction edge over the channel's valence edge was 0.68 eV off (root mean square), where 0.5 was allowed and predicting no change gives 0.70. A change of insulator was 0.69 eV off for electrons, against 0.64, and 0.87 for holes, against 0.92. Without silica, both were about twice as far off as predicting no change. Against internal photoemission, the conduction edges of insulators other than silica lay 0.5 eV too low on silicon, on average, and 0.5 eV too high on germanium. Barriers for holes were 0.7 eV too high on average, and Al₂O₃'s and HfO₂'s on silicon 0.9 to 2.3 eV too high. Nine of the alloy channels weren't compared, SiGe among them. The channel's gap, which the barrier for electrons subtracts, is unchecked, as are the density, the permittivity and the bonds.", "properties": {}}, "caveats": ["The potential feels no long-range field, and it sets where the ions near the interface end up, and so the interface's dipole. Melting eight pairs again in r²SCAN moved their mean barriers by up to 0.7 eV, and the standard errors leave that out.", "A stack has a gap if r²SCAN gives it over 0.3 eV at its one k-point. The others are averaged in, and the mean is unsound if they are the majority.", "By our own rule, a cell is partly crystallised if its cations' strongest Bragg peak is over half a perfect crystal's. Glassy ones have 0.15 to 0.4 of it, and some lie between.", "The hybrid's gaps of these glasses can miss those of real films by about 2 eV either way. Silica's is 9.9 eV against a measured 8.9 (Afanas'ev and Stesmans, 2000)."], "this_stack": {"electron_barrier_ev": 2.854, "hole_barrier_ev": 2.113, "r2scan_gap_at_one_k_point_ev": 1.525}, "mean_of_all_stacks": {"electron_barrier_ev": 2.986, "hole_barrier_ev": 1.981, "percent_with_a_gap": 100.0}, "partly_crystallised": false, "strongest_bragg_peak_of_the_cations": 0.273, "mean_atom_of_the_channel_faces": {"bonds_to_insulator_anions": 2.25, "bonds_to_insulator_cations": 0.0, "bonds_along_the_face": 0.0, "share_with_under_four_bonds": 0.062}, "largest_force_left_ev_angstrom": 0.279, "quench_ps": 14.1, "structure_from_learned_potential": {"lattice_angstrom": [[11.782, 0.0, 0.0], [0.0, 11.782, 0.0], [0.0, 0.0, 33.732]], "sites_fractional": [["Ga", 0.0067, 0.0389, 0.4415], ["In", 0.2294, 0.2374, 0.4528], ["Ga", 0.9614, 0.4397, 0.4297], ["In", 0.251, 0.7466, 0.4454], ["Ga", 0.5363, 0.0244, 0.4377], ["In", 0.7462, 0.2314, 0.424], ["Ga", 0.5252, 0.506, 0.4397], ["In", 0.7223, 0.7344, 0.4281], ["As", 0.1197, 0.3564, 0.3942], ["As", 0.3832, 0.1329, 0.401], ["As", 0.108, 0.8737, 0.4028], ["As", 0.3847, 0.6227, 0.399], ["As", 0.611, 0.3752, 0.3904], ["As", 0.8953, 0.1178, 0.3864], ["As", 0.605, 0.879, 0.39], ["As", 0.8827, 0.616, 0.3933], ["Ga", 0.0034, 0.2506, 0.3464], ["In", 0.2503, 0.0001, 0.3542], ["Ga", 0.0011, 0.7509, 0.3509], ["In", 0.2481, 0.4984, 0.3516], ["Ga", 0.4919, 0.247, 0.35], ["In", 0.7489, 0.9955, 0.3471], ["Ga", 0.4918, 0.7456, 0.349], ["In", 0.7472, 0.4976, 0.3474], ["As", 0.1151, 0.125, 0.3056], ["As", 0.385, 0.375, 0.3056], ["As", 0.1151, 0.625, 0.3056], ["As", 0.385, 0.875, 0.3056], ["As", 0.6151, 0.125, 0.3056], ["As", 0.885, 0.375, 0.3056], ["As", 0.6151, 0.625, 0.3056], ["As", 0.885, 0.875, 0.3056], ["Ga", 0.0, 0.0, 0.2619], ["In", 0.25, 0.25, 0.2619], ["Ga", 0.0, 0.5, 0.2619], ["In", 0.25, 0.75, 0.2619], ["Ga", 0.5, 0.0, 0.2619], ["In", 0.75, 0.25, 0.2619], ["Ga", 0.5, 0.5, 0.2619], ["In", 0.75, 0.75, 0.2619], ["As", 0.1151, 0.375, 0.2183], ["As", 0.385, 0.125, 0.2183], ["As", 0.1151, 0.875, 0.2183], ["As", 0.385, 0.625, 0.2183], ["As", 0.6151, 0.375, 0.2183], ["As", 0.885, 0.125, 0.2183], ["As", 0.6151, 0.875, 0.2183], ["As", 0.885, 0.625, 0.2183], ["Ga", 0.0, 0.25, 0.1746], ["In", 0.25, 0.0, 0.1746], ["Ga", 0.0, 0.75, 0.1746], ["In", 0.25, 0.5, 0.1746], ["Ga", 0.5, 0.25, 0.1746], ["In", 0.75, 0.0, 0.1746], ["Ga", 0.5, 0.75, 0.1746], ["In", 0.75, 0.5, 0.1746], ["As", 0.1151, 0.125, 0.131], ["As", 0.385, 0.375, 0.131], ["As", 0.1151, 0.625, 0.131], ["As", 0.385, 0.875, 0.131], ["As", 0.6151, 0.125, 0.131], ["As", 0.885, 0.375, 0.131], ["As", 0.6151, 0.625, 0.131], ["As", 0.885, 0.875, 0.131], ["Ga", 0.0017, 0.9998, 0.0865], ["In", 0.2569, 0.2453, 0.0882], ["Ga", 0.9979, 0.5032, 0.0886], ["In", 0.2467, 0.7524, 0.0878], ["Ga", 0.5024, 0.0017, 0.0882], ["In", 0.7535, 0.249, 0.0851], ["Ga", 0.5113, 0.4898, 0.0881], ["In", 0.7503, 0.7502, 0.0863], ["As", 0.1193, 0.3771, 0.0489], ["As", 0.4028, 0.1334, 0.0429], ["As", 0.1231, 0.8838, 0.0419], ["As", 0.385, 0.6158, 0.0481], ["As", 0.6372, 0.3896, 0.0403], ["As", 0.8989, 0.1269, 0.0392], ["As", 0.6217, 0.8849, 0.0425], ["As", 0.8915, 0.6298, 0.041], ["Ga", 0.0202, 0.2684, 0.9996], ["In", 0.2733, 0.0077, 0.0014], ["Ga", 0.0285, 0.7377, 0.9997], ["In", 0.2425, 0.5003, 0.0038], ["Ga", 0.5434, 0.2359, 0.9995], ["In", 0.7539, 0.0143, 0.9955], ["Ga", 0.4742, 0.7679, 0.011], ["In", 0.8122, 0.5023, 0.9847], ["O", 0.4659, 0.303, 0.9591], ["La", 0.5292, 0.963, 0.5971], ["O", 0.6958, 0.2811, 0.6598], ["La", 0.228, 0.4965, 0.6665], ["O", 0.6172, 0.6223, 0.4618], ["O", 0.4143, 0.834, 0.8935], ["O", 0.8367, 0.4917, 0.8085], ["O", 0.9837, 0.0256, 0.6442], ["O", 0.5448, 0.9671, 0.7418], ["O", 0.2074, 0.0096, 0.9441], ["Al", 0.5235, 0.9291, 0.7924], ["O", 0.9966, 0.6227, 0.8666], ["Al", 0.61, 0.1422, 0.8494], ["O", 0.4828, 0.3367, 0.5611], ["O", 0.5102, 0.5085, 0.8984], ["O", 0.4123, 0.4231, 0.6818], ["O", 0.9761, 0.5137, 0.4784], ["O", 0.2963, 0.6591, 0.6293], ["La", 0.7107, 0.6201, 0.7686], ["O", 0.0155, 0.7836, 0.9473], ["O", 0.2394, 0.3255, 0.7323], ["O", 0.1808, 0.3637, 0.6175], ["La", 0.5104, 0.7739, 0.5086], ["La", 0.3588, 0.3104, 0.901], ["La", 0.5085, 0.1801, 0.5176], ["Al", 0.437, 0.709, 0.6196], ["La", 0.7133, 0.5098, 0.8775], ["La", 0.6439, 0.8575, 0.691], ["O", 0.4437, 0.4166, 0.7638], ["O", 0.0295, 0.2191, 0.705], ["La", 0.8913, 0.6737, 0.6738], ["O", 0.6047, 0.2754, 0.8226], ["O", 0.5557, 0.6239, 0.6263], ["O", 0.3699, 0.54, 0.5391], ["O", 0.0575, 0.6012, 0.7907], ["O", 0.9014, 0.0569, 0.4813], ["La", 0.2246, 0.458, 0.7895], ["O", 0.3214, 0.1958, 0.5044], ["O", 0.4861, 0.1441, 0.8797], ["La", 0.3447, 0.0115, 0.8682], ["O", 0.526, 0.9619, 0.4882], ["O", 0.6548, 0.1307, 0.566], ["O", 0.2807, 0.8316, 0.7278], ["O", 0.1705, 0.9059, 0.8686], ["La", 0.965, 0.1894, 0.5285], ["O", 0.1651, 0.6348, 0.4832], ["O", 0.5726, 0.6579, 0.7164], ["Al", 0.8464, 0.0286, 0.895], ["O", 0.742, 0.1258, 0.8773], ["O", 0.8551, 0.3433, 0.4532], ["O", 0.8348, 0.7147, 0.8204], ["O", 0.0582, 0.3213, 0.7865], ["La", 0.1525, 0.7376, 0.8377], ["O", 0.7801, 0.9501, 0.9356], ["O", 0.5202, 0.4156, 0.4845], ["O", 0.8406, 0.3531, 0.5471], ["O", 0.662, 0.7263, 0.891], ["O", 0.2059, 0.1629, 0.8828], ["La", 0.405, 0.69, 0.7484], ["O", 0.279, 0.4573, 0.9458], ["O", 0.8705, 0.5839, 0.9325], ["La", 0.2453, 0.865, 0.6554], ["O", 0.7873, 0.8228, 0.4758], ["La", 0.5082, 0.4992, 0.963], ["O", 0.5402, 0.779, 0.7978], ["O", 0.9238, 0.2676, 0.6241], ["O", 0.2123, 0.6551, 0.8953], ["La", 0.6014, 0.5005, 0.6747], ["O", 0.1544, 0.1055, 0.764], ["La", 0.8657, 0.7601, 0.9001], ["Al", 0.1133, 0.5018, 0.4983], ["Al", 0.5065, 0.3906, 0.8112], ["O", 0.7799, 0.5336, 0.7101], ["O", 0.7684, 0.8017, 0.6409], ["Al", 0.4968, 0.4662, 0.534], ["O", 0.4284, 0.7691, 0.5712], ["O", 0.4474, 0.2005, 0.7237], ["O", 0.5825, 0.5232, 0.819], ["La", 0.5768, 0.8536, 0.9295], ["La", 0.1087, 0.736, 0.7407], ["O", 0.7729, 0.2872, 0.744], ["La", 0.2366, 0.6958, 0.5522], ["La", 0.7679, 0.4801, 0.4984], ["O", 0.1412, 0.6347, 0.9822], ["O", 0.3819, 0.972, 0.8028], ["O", 0.9053, 0.0779, 0.7898], ["O", 0.9705, 0.1057, 0.9083], ["La", 0.9887, 0.8724, 0.5944], ["O", 0.6452, 0.1277, 0.4599], ["O", 0.0516, 0.8092, 0.6819], ["O", 0.8917, 0.9292, 0.8603], ["O", 0.2225, 0.0473, 0.6775], ["La", 0.238, 0.0131, 0.5316], ["La", 0.8078, 0.9042, 0.7969], ["La", 0.4624, 0.6582, 0.8558], ["O", 0.6192, 0.0291, 0.6532], ["O", 0.8416, 0.6294, 0.5309], ["La", 0.9715, 0.4751, 0.5969], ["Al", 0.3909, 0.3367, 0.7237], ["La", 0.7935, 0.261, 0.9306], ["O", 0.3784, 0.8643, 0.9826], ["O", 0.1192, 0.2201, 0.9628], ["La", 0.0661, 0.0424, 0.8252], ["O", 0.8036, 0.0408, 0.7012], ["O", 0.9272, 0.3674, 0.9712], ["Al", 0.1178, 0.122, 0.924], ["Al", 0.117, 0.2434, 0.7468], ["O", 0.8243, 0.3546, 0.8753], ["O", 0.7949, 0.7877, 0.7369], ["O", 0.1313, 0.1662, 0.5632], ["O", 0.401, 0.0603, 0.5626], ["La", 0.1105, 0.1798, 0.6359], ["La", 0.9861, 0.0169, 0.7148], ["La", 0.9592, 0.727, 0.4884], ["O", 0.1199, 0.1056, 0.4718], ["O", 0.8842, 0.0312, 0.5649], ["O", 0.3165, 0.8171, 0.498], ["O", 0.1651, 0.3649, 0.4925], ["La", 0.6419, 0.1579, 0.7158], ["O", 0.6582, 0.1526, 0.9757], ["O", 0.0161, 0.5071, 0.6668], ["O", 0.7755, 0.4974, 0.6246], ["O", 0.0496, 0.8729, 0.787], ["O", 0.1899, 0.8934, 0.591], ["O", 0.5492, 0.6997, 0.9688], ["O", 0.9445, 0.6759, 0.6064], ["O", 0.3114, 0.6451, 0.8097], ["La", 0.8012, 0.0945, 0.6287], ["La", 0.8494, 0.2903, 0.8053], ["O", 0.4529, 0.8348, 0.6493], ["La", 0.0721, 0.5385, 0.924], ["La", 0.6865, 0.3382, 0.5911], ["La", 0.8742, 0.3588, 0.6889], ["O", 0.0585, 0.8215, 0.5318], ["La", 0.225, 0.8074, 0.9362], ["La", 0.3318, 0.0412, 0.7369], ["La", 0.2652, 0.3485, 0.5551], ["Al", 0.933, 0.599, 0.8195], ["O", 0.1208, 0.5146, 0.5506], ["O", 0.6926, 0.4314, 0.9451], ["O", 0.3735, 0.388, 0.8381], ["O", 0.6315, 0.5128, 0.5499], ["O", 0.2388, 0.5816, 0.7316], ["O", 0.6194, 0.012, 0.8208], ["La", 0.7269, 0.6729, 0.5862], ["O", 0.6479, 0.8463, 0.5538], ["La", 0.7434, 0.984, 0.5129]]}, "structure_after_r2scan": {"lattice_angstrom": [[11.782, 0.0, 0.0], [0.0, 11.782, 0.0], [0.0, 0.0, 33.732]], "sites_fractional": [["Ga", 0.9864, 0.0535, 0.4423], ["In", 0.2134, 0.237, 0.4519], ["Ga", 0.9574, 0.4489, 0.4292], ["In", 0.2466, 0.7516, 0.444], ["Ga", 0.5249, 0.0284, 0.4372], ["In", 0.7573, 0.2213, 0.4295], ["Ga", 0.5271, 0.5075, 0.4378], ["In", 0.7217, 0.7424, 0.4281], ["As", 0.1142, 0.36, 0.3939], ["As", 0.376, 0.1377, 0.3999], ["As", 0.1009, 0.8765, 0.4018], ["As", 0.3848, 0.6248, 0.3988], ["As", 0.6172, 0.3667, 0.3924], ["As", 0.8924, 0.1184, 0.3829], ["As", 0.5974, 0.881, 0.3898], ["As", 0.8785, 0.6203, 0.3918], ["Ga", 0.0044, 0.2532, 0.3457], ["In", 0.248, 0.9986, 0.3549], ["Ga", 0.0019, 0.7516, 0.3513], ["In", 0.2488, 0.499, 0.3521], ["Ga", 0.4933, 0.2482, 0.3509], ["In", 0.7441, 0.9914, 0.3472], ["Ga", 0.4908, 0.7444, 0.3489], ["In", 0.7444, 0.4942, 0.3483], ["As", 0.1151, 0.125, 0.3056], ["As", 0.385, 0.375, 0.3056], ["As", 0.1151, 0.625, 0.3056], ["As", 0.385, 0.875, 0.3056], ["As", 0.6151, 0.125, 0.3056], ["As", 0.885, 0.375, 0.3056], ["As", 0.6151, 0.625, 0.3056], ["As", 0.885, 0.875, 0.3056], ["Ga", 0.0, 0.0, 0.2619], ["In", 0.25, 0.25, 0.2619], ["Ga", 0.0, 0.5, 0.2619], ["In", 0.25, 0.75, 0.2619], ["Ga", 0.5, 0.0, 0.2619], ["In", 0.75, 0.25, 0.2619], ["Ga", 0.5, 0.5, 0.2619], ["In", 0.75, 0.75, 0.2619], ["As", 0.1151, 0.375, 0.2183], ["As", 0.385, 0.125, 0.2183], ["As", 0.1151, 0.875, 0.2183], ["As", 0.385, 0.625, 0.2183], ["As", 0.6151, 0.375, 0.2183], ["As", 0.885, 0.125, 0.2183], ["As", 0.6151, 0.875, 0.2183], ["As", 0.885, 0.625, 0.2183], ["Ga", 0.0, 0.25, 0.1746], ["In", 0.25, 0.0, 0.1746], ["Ga", 0.0, 0.75, 0.1746], ["In", 0.25, 0.5, 0.1746], ["Ga", 0.5, 0.25, 0.1746], ["In", 0.75, 0.0, 0.1746], ["Ga", 0.5, 0.75, 0.1746], ["In", 0.75, 0.5, 0.1746], ["As", 0.1151, 0.125, 0.131], ["As", 0.385, 0.375, 0.131], ["As", 0.1151, 0.625, 0.131], ["As", 0.385, 0.875, 0.131], ["As", 0.6151, 0.125, 0.131], ["As", 0.885, 0.375, 0.131], ["As", 0.6151, 0.625, 0.131], ["As", 0.885, 0.875, 0.131], ["Ga", 0.0012, 0.997, 0.0864], ["In", 0.2579, 0.245, 0.0878], ["Ga", 0.9992, 0.5025, 0.0888], ["In", 0.2454, 0.7534, 0.0869], ["Ga", 0.5, 0.0021, 0.0872], ["In", 0.7546, 0.2461, 0.0863], ["Ga", 0.5102, 0.4911, 0.0876], ["In", 0.7483, 0.7515, 0.086], ["As", 0.1174, 0.375, 0.049], ["As", 0.396, 0.1295, 0.0416], ["As", 0.1177, 0.8814, 0.0414], ["As", 0.3794, 0.6116, 0.0462], ["As", 0.64, 0.3876, 0.0425], ["As", 0.8901, 0.1205, 0.0406], ["As", 0.6145, 0.8821, 0.0419], ["As", 0.8927, 0.6284, 0.0427], ["Ga", 0.0176, 0.2538, 0.0029], ["In", 0.2474, 0.0213, 0.9984], ["Ga", 0.023, 0.7326, 0.9975], ["In", 0.2348, 0.4962, 0.0006], ["Ga", 0.5376, 0.2393, 0.0018], ["In", 0.7401, 0.0167, 0.995], ["Ga", 0.46, 0.7735, 0.0098], ["In", 0.827, 0.492, 0.9871], ["O", 0.455, 0.3171, 0.9649], ["La", 0.5126, 0.9693, 0.5949], ["O", 0.6756, 0.294, 0.6593], ["La", 0.2147, 0.5041, 0.6661], ["O", 0.6174, 0.6265, 0.4595], ["O", 0.4004, 0.8251, 0.8922], ["O", 0.8118, 0.4969, 0.8078], ["O", 0.9673, 0.0267, 0.6432], ["O", 0.5278, 0.9802, 0.7397], ["O", 0.2079, 0.9991, 0.9383], ["Al", 0.5159, 0.9425, 0.7908], ["O", 0.9784, 0.6149, 0.8657], ["Al", 0.5962, 0.1477, 0.852], ["O", 0.4511, 0.3551, 0.5569], ["O", 0.4953, 0.4898, 0.9024], ["O", 0.3971, 0.4284, 0.6818], ["O", 0.9733, 0.5221, 0.4778], ["O", 0.2836, 0.6639, 0.6267], ["La", 0.6895, 0.6333, 0.768], ["O", 0.0138, 0.8047, 0.9491], ["O", 0.2185, 0.3329, 0.7287], ["O", 0.1593, 0.3695, 0.6173], ["La", 0.4943, 0.7694, 0.5087], ["La", 0.3583, 0.3121, 0.9031], ["La", 0.4964, 0.192, 0.516], ["Al", 0.4229, 0.7202, 0.6191], ["La", 0.6936, 0.5061, 0.8723], ["La", 0.6305, 0.8658, 0.69], ["O", 0.418, 0.4073, 0.7657], ["O", 0.0082, 0.2222, 0.7041], ["La", 0.8754, 0.6769, 0.6728], ["O", 0.5793, 0.2879, 0.8295], ["O", 0.5414, 0.6335, 0.623], ["O", 0.3955, 0.5918, 0.527], ["O", 0.0379, 0.6038, 0.7888], ["O", 0.8707, 0.103, 0.4756], ["La", 0.2054, 0.4684, 0.7855], ["O", 0.3084, 0.1942, 0.5015], ["O", 0.474, 0.1394, 0.8829], ["La", 0.3304, 0.0088, 0.8692], ["O", 0.5161, 0.9657, 0.4871], ["O", 0.6464, 0.1439, 0.5624], ["O", 0.2608, 0.8457, 0.7278], ["O", 0.1535, 0.913, 0.8641], ["La", 0.9459, 0.1996, 0.5321], ["O", 0.1632, 0.6379, 0.4809], ["O", 0.5498, 0.6641, 0.7157], ["Al", 0.8343, 0.0279, 0.8962], ["O", 0.7294, 0.1272, 0.8793], ["O", 0.8528, 0.3529, 0.4524], ["O", 0.8239, 0.7188, 0.8189], ["O", 0.0388, 0.3322, 0.7834], ["La", 0.1256, 0.7428, 0.8378], ["O", 0.7666, 0.949, 0.9361], ["O", 0.5223, 0.4182, 0.4827], ["O", 0.84, 0.3686, 0.5465], ["O", 0.6728, 0.7081, 0.8966], ["O", 0.193, 0.1696, 0.8859], ["La", 0.3921, 0.7154, 0.7509], ["O", 0.2393, 0.4333, 0.9433], ["O", 0.898, 0.592, 0.9427], ["La", 0.2301, 0.8719, 0.6553], ["O", 0.8013, 0.8456, 0.4689], ["La", 0.5293, 0.5034, 0.9667], ["O", 0.5484, 0.795, 0.7923], ["O", 0.9001, 0.265, 0.6198], ["O", 0.2106, 0.6489, 0.8916], ["La", 0.5816, 0.5114, 0.6733], ["O", 0.1387, 0.1171, 0.7647], ["La", 0.8667, 0.7572, 0.9037], ["Al", 0.111, 0.5065, 0.4971], ["Al", 0.4818, 0.3975, 0.8128], ["O", 0.759, 0.5398, 0.7096], ["O", 0.7555, 0.8089, 0.6389], ["Al", 0.4905, 0.479, 0.5303], ["O", 0.4095, 0.7913, 0.5725], ["O", 0.4265, 0.2037, 0.7201], ["O", 0.5541, 0.5312, 0.8195], ["La", 0.5712, 0.8455, 0.924], ["La", 0.0917, 0.7433, 0.7404], ["O", 0.7544, 0.2889, 0.743], ["La", 0.2285, 0.705, 0.551], ["La", 0.7626, 0.4892, 0.4969], ["O", 0.1359, 0.6323, 0.9786], ["O", 0.3725, 0.9741, 0.8028], ["O", 0.8877, 0.0883, 0.7914], ["O", 0.9592, 0.1065, 0.9105], ["La", 0.9773, 0.8749, 0.5931], ["O", 0.6325, 0.1312, 0.4595], ["O", 0.0365, 0.8111, 0.6809], ["O", 0.8794, 0.9286, 0.8617], ["O", 0.2023, 0.053, 0.6782], ["La", 0.2268, 0.0147, 0.5308], ["La", 0.7968, 0.9064, 0.797], ["La", 0.4075, 0.6272, 0.8618], ["O", 0.6032, 0.0365, 0.6508], ["O", 0.8266, 0.6486, 0.526], ["La", 0.9679, 0.4819, 0.5966], ["Al", 0.371, 0.3392, 0.7225], ["La", 0.7917, 0.263, 0.9295], ["O", 0.3613, 0.8688, 0.9841], ["O", 0.1182, 0.1687, 0.9744], ["La", 0.0502, 0.05, 0.8248], ["O", 0.7835, 0.0411, 0.7006], ["O", 0.9382, 0.354, 0.97], ["Al", 0.1089, 0.1116, 0.9251], ["Al", 0.0981, 0.2506, 0.7449], ["O", 0.8193, 0.358, 0.8745], ["O", 0.7834, 0.7917, 0.7349], ["O", 0.1195, 0.1734, 0.5633], ["O", 0.3878, 0.076, 0.5622], ["La", 0.0939, 0.1824, 0.6367], ["La", 0.9663, 0.0179, 0.7141], ["La", 0.96, 0.7339, 0.4861], ["O", 0.1059, 0.1025, 0.4716], ["O", 0.8712, 0.0288, 0.5614], ["O", 0.3041, 0.8288, 0.4962], ["O", 0.1567, 0.3679, 0.4911], ["La", 0.6212, 0.1639, 0.7127], ["O", 0.6528, 0.161, 0.9763], ["O", 0.0013, 0.512, 0.6673], ["O", 0.7672, 0.5056, 0.6245], ["O", 0.0229, 0.8827, 0.7847], ["O", 0.1751, 0.9072, 0.5915], ["O", 0.5284, 0.7038, 0.9668], ["O", 0.9356, 0.6786, 0.6043], ["O", 0.2851, 0.6563, 0.8082], ["La", 0.7865, 0.0921, 0.6267], ["La", 0.839, 0.2937, 0.8026], ["O", 0.4383, 0.8419, 0.6503], ["La", 0.0661, 0.5174, 0.9203], ["La", 0.6832, 0.3463, 0.5907], ["La", 0.8529, 0.3655, 0.6878], ["O", 0.0574, 0.8263, 0.5305], ["La", 0.2219, 0.7988, 0.9374], ["La", 0.3131, 0.049, 0.7376], ["La", 0.2461, 0.3367, 0.5552], ["Al", 0.9145, 0.599, 0.8181], ["O", 0.1232, 0.5198, 0.5493], ["O", 0.7041, 0.4402, 0.9452], ["O", 0.3506, 0.4153, 0.8412], ["O", 0.6274, 0.5104, 0.5493], ["O", 0.2274, 0.5934, 0.7299], ["O", 0.6091, 0.0264, 0.8197], ["La", 0.7172, 0.6792, 0.5845], ["O", 0.6358, 0.8492, 0.5513], ["La", 0.7286, 0.9882, 0.5102]]}, "definitions": "The barrier for holes is the channel's valence edge less the insulator's, and that for electrons is the insulator's conduction edge less the channel's. By our own rule, the glass's valence edge passes over one filled level for every 20 anions, which in oxides usually puts it 0.2 to 0.7 eV under the highest, and with nitrogen can put it further. Its conduction edge passes over up to as many empty levels that are spread over fewer than ten atoms.", "run_times": ["r²SCAN and HSE06 on the channel's crystal in our DFT code (8 atoms): 279 s on 16 vCPUs (AMD EPYC).", "melt, quench and vibrations of the glass with PET-MAD, 6 runs (100 atoms): 1,351 to 2,062 s each on 4 vCPUs (AMD EPYC).", "r²SCAN relaxation of the glass in our DFT code, 6 runs (100 atoms): 191 to 629 s each on 16 vCPUs (AMD EPYC, Intel Xeon).", "levels of the glass in our DFT code, once with HSE06 and twice with dielectric-dependent PBE0, 6 runs (100 atoms): 270 to 634 s each on 16 vCPUs (AMD EPYC, Intel Xeon).", "melt and quench of the insulator on the channel with PET-MAD, 10 runs (235 atoms): 1,203 to 5,766 s each on 16 vCPUs (AMD EPYC).", "r²SCAN relaxation of the stack in our DFT code, 10 runs (235 atoms): 320 to 634 s each on 16 vCPUs (AMD EPYC, Intel Xeon)."]}